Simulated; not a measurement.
{"formula": "CoSb3", "space_group": "Im-3", "property": "the thermal expansion, the Grüneisen parameter, and the volume and bulk modulus when warm", "method": {"name": "quasi-harmonic phonons, starting from the crystal as relaxed in r²SCAN", "program": "The DFT code; the learned potential PET-OMAD; the learned potential PET-MAD; the learned potential PET-OMat", "settings": {"functional": "r2SCAN", "axes": false}, "run_in": "r²SCAN", "by_quantity": ["bulk modulus: r²SCAN, Reuss's bound at 300 K", "Grüneisen parameter, linear thermal expansion: r²SCAN, quasi-harmonic to first order, at 300 K", "heat capacity: r²SCAN, quasi-harmonic to first order, at constant pressure, with the electrons' part, if any, at 300 K", "mean linear thermal expansion: r²SCAN, quasi-harmonic to first order"], "in_general": "Phonons at a few wavevectors are calculated with the crystal pulled and pushed, after relaxing it in the chosen functional. Grüneisen's relation gives the expansion, at the volume of 0 K. Further anharmonicity and magnetic disorder are left out. For 50 simple crystals at 300 K, PBEsol and r²SCAN were typically 5–10% off measurement, and one time in ten a quarter off (Adachi, 2009; Corruccini and Gniewek, 1961; others). The DFT code gives the forces and stresses. Our own scripts take the compliance and the phonons by finite differences, and sum over the modes. Learned potentials, on structures that they relaxed, usually guide the choice of wavevectors and swelling.", "caveats": ["Learned potentials only chose its wavevectors and screened its stability.", "This first-order formula was chosen here over the full quasi-harmonic one because it matched measured expansions better, and this crystal may have been among those compared."]}, "caution": "Some of these results are doubtful; see the notes after them.", "structure": {"cell": {"a": 9.056}, "sites": [["Co", "8c", 0.25, 0.25, 0.25], ["Sb", "24g", 0, 0.1586, 0.334]], "relaxed_in": "r²SCAN", "starting_structure": "a measured one from the Crystallography Open Database"}, "values": {"mean_linear_thermal_expansion_at_300_K_by_r²SCAN_in_10⁻⁶/K": 8.5, "mean_linear_thermal_expansion_from_300_to_1000_K_by_r²SCAN_in_10⁻⁶/K": 8.9, "mean_Grüneisen_parameter_at_300_K_by_r²SCAN": 1.38, "thermal_pressure_coefficient_at_300_K_by_r²SCAN_in_MPa/K": 2.32, "Reuss_bulk_modulus_at_300_K_by_r²SCAN_in_GPa": "88.8 (and 92.1 at 0 K without vibrations)", "heat_capacity_at_constant_pressure_at_300_K_by_r²SCAN_in_J/(K·mol_of_atoms)": 23.8, "volume_at_300_K_with_vibrations_by_r²SCAN_in_Å³_per_atom": "23.41 (and 23.21 without them)", "mean_linear_thermal_expansion_at_300_K_in_the_full_quasi-harmonic_approximation_by_r²SCAN_in_10⁻⁶/K": 8.9, "share_of_the_positive_part_of_the_expansion_at_300_K_that_modes_with_a_negative_Grüneisen_parameter_cancel_by_r²SCAN_in_%": 0}, "notes_on_the_results": {"notes": ["Thermal expansion, quasi-harmonic to first order, in the DFT code with r²SCAN. The phonons are frozen waves at one special wavevector, in a supercell of 32 atoms, with the crystal pulled and pushed by up to 0.8%. The wavevectors were chosen by the learned potentials PET-OMAD and PET-MAD, which give 10.0 and 8.4 × 10⁻⁶/K for the mean coefficient, on structures that the potentials relaxed and DFT didn't. In our tests such a set typically missed a denser one's mean coefficient by 1%, and one time in ten by 4%.", "At 300 K the mean linear coefficient is 8.5 × 10⁻⁶/K. The mean coefficient is 5.4 at 100 K, 7.9 at 200 K, 8.8 at 400 K, 8.9 at 500 K, 9.0 at 700 K, 9.0 at 1000 K and 9.1 at 1300 K, and averages 8.9 from 300 to 1000 K. The modes and the stiffness are kept as at 0 K, so a real crystal's coefficient usually rises further when hot.", "At 300 K the coefficient is the mean Grüneisen parameter, 1.38, times the heat capacity, 1.68 J/(K cm³), over three times the bulk modulus, 90.8 GPa by Reuss's bound, all at the volume that zero-point motion gives at 0 K. The first two multiply to the thermal pressure coefficient, by which the pressure rises at fixed volume: 2.32 MPa/K. The full quasi-harmonic approximation, which lets the crystal soften as it swells and here, as a simplification, takes each frequency as a straight line in the strain, gives 8.9 × 10⁻⁶/K, and in insulators tends to overshoot.", "The lowest third of the modes, at 93 cm⁻¹ on average and with 94% of their kinetic energy on Sb, have a Grüneisen parameter of 0.93, and add 2.0 × 10⁻⁶/K to the mean coefficient. For the middle third (150 cm⁻¹, 95% on Sb) those are 1.44 and 3.0, and for the highest (238 cm⁻¹, 64% on Co) 1.81 and 3.5. In our test, a finer set of wavevectors typically moved such a parameter by under 0.1, but by up to 0.4, and a frequency by up to 6%. No mode at these wavevectors has a negative Grüneisen parameter.", "Zero-point motion changes the static crystal's volume by +0.35%, and warming to 300 K by a further +0.52%, which makes 23.41 Å³ per atom. That takes the bulk modulus from the static crystal's 92.1 GPa to 88.8. The heat capacity at 300 K is 23.6 J/(K·mol of atoms) at constant volume, and 23.8 at constant pressure.", "The calculated modes' frequencies follow, in cm⁻¹ at the volume of 0 K, with each one's Grüneisen parameter under an even pressure in brackets. At N: 61 (0.59), 62 (0.67), 63 (0.56), 74 (0.09), 77 (0.88), 85 (0.94), 85 (0.57), 88 (0.59), 93 (1.31), 98 (0.74), 105 (0.91), 106 (0.98), 118 (1.69), 121 (1.31), 124 (1.59), 126 (1.47), 126 (0.91), 130 (1.30), 131 (1.53), 137 (1.15), 143 (1.55), 143 (1.25), 144 (1.23), 145 (1.54), 145 (1.51), 151 (1.52), 154 (1.52), 156 (1.50), 170 (1.63), 175 (1.67), 177 (1.68), 178 (1.52), 181 (1.70), 184 (1.70), 185 (1.55), 186 (1.60), 243 (1.83), 246 (1.73), 247 (1.70), 248 (1.76), 252 (1.99), 255 (1.95), 256 (1.90), 260 (1.83), 262 (1.98), 264 (1.97), 267 (1.89), 274 (1.89).", "In DFT the crystal is stable at the wavevectors that were calculated, near the volume that zero-point motion gives it, and hasn't been tested elsewhere. It is stable throughout the zone in the learned potentials PET-OMAD, PET-MAD and PET-OMat, on structures that the potentials relaxed and DFT didn't. Left out are defects, melting and other changes of phase, and any anharmonicity beyond the modes' shift with strain."], "on_the_method": {"caveats": ["The wavevectors were chosen by the learned potentials PET-OMAD and PET-MAD, which give 10.0 and 8.4 × 10⁻⁶/K for the mean coefficient, on structures that the potentials relaxed and DFT didn't. In our tests such a set typically missed a denser one's mean coefficient by 1%, and one time in ten by 4%.", "For the middle third (150 cm⁻¹, 95% on Sb) those are 1.44 and 3.0, and for the highest (238 cm⁻¹, 64% on Co) 1.81 and 3.5. In our test, a finer set of wavevectors typically moved such a parameter by under 0.1, but by up to 0.4, and a frequency by up to 6%."]}}, "run_times": {"this_calculation": ["The learned potential PET-OMAD, relaxation, and quasi-harmonic phonons in supercells (16-atom unit cell): 2.4 min on 4 vCPUs (AMD EPYC).", "The learned potential PET-MAD, relaxation, and quasi-harmonic phonons in supercells (16-atom unit cell): 2.3 min on 4 vCPUs (AMD EPYC).", "The learned potential PET-OMat, relaxation, and quasi-harmonic phonons in supercells (16-atom unit cell): 2.5 min on 4 vCPUs (AMD EPYC).", "r²SCAN single point, 10 runs (16 atoms, 6×6×6 k-mesh): 29 to 43 s each on 4 vCPUs (AMD EPYC), summing to 6.0 min.", "r²SCAN single point, 26 runs (32 atoms, 80 k-points): 2.0 to 5.8 min each on 16 vCPUs, summing to 77 min.", "Together these used 21 vCPU-hours."]}}